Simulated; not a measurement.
{"formula": "Mg2Mo3O8", "space_group": "P6_3mc", "property": "point defect", "of": {"defect": "Li on Mg's site", "site": ["Mg", "2b", "1/3", "2/3", 0]}, "method": {"name": "HSE06 supercell at one k-point, with the atoms held where r²SCAN left them after a search in PBEsol, and corrected for its size", "program": "VASP 6.6.1, with our DFT code for the band gap and the permittivities, and pydefect 0.10.1 for the correction", "known_error": "Only two deep acceptors' levels were checked, which were 0.06 and 0.13 eV deeper than measured; it binds localised holes less deeply than our study in r²SCAN, by up to 2 eV in the widest gaps."}, "notes": ["Each charge's spin was chosen at a k-point that splits degenerate levels, and in PBEsol unless another came close there, so a higher one may be the true one. This Li has no valence electron left to give once the defect's charge is −1, so at +3 the further holes are on the host's atoms. Only the nearest neighbours are listed, so longer bonds may be left out.", "The remaining notes are on the crystal's structure and ground state.", "A real form can lie above another if it is made at high pressure or temperature. DFT can also misrank two forms, as r²SCAN puts rutile above anatase, and hcp Co above bcc."], "caution": "Some of these results are doubtful; see the notes after them.", "structure": {"cell": {"a": 5.752, "c": 10.338}, "sites": [["Mg", "2b", "1/3", "2/3", 0], ["Mg", "2b", "1/3", "2/3", 0.3947], ["Mo", "6c", 0.1826, 0.8174, 0.6799], ["O", "2a", 0, 0, 0.0836], ["O", "2b", "1/3", "2/3", 0.8172], ["O", "6c", 0.1688, 0.8312, 0.2729], ["O", "6c", 0.4836, 0.5164, 0.5492]], "relaxed_in": "r²SCAN", "starting_structure": "a calculated one from the Materials Project"}, "values": {"host_band_gap_eV": 1.9, "stable_charges": null, "transition_levels": [{"charges": "+3/+1", "above_valence_band_eV": null, "below_conduction_band_eV": null}, {"charges": "+1/-1", "above_valence_band_eV": null, "below_conduction_band_eV": null}]}, "ground_state": {"method": "r²SCAN", "program": "our DFT code", "energy_above_hull_meV_per_atom": 59, "magnetic_order": "none"}, "notes_on_the_results": {"notes": ["Charges from +3 to −1 were calculated, in a supercell of 78 atoms whose images lie 10.0 Å apart. There, at one mean-value k-point, away from Γ, VASP relaxed 16 defect structures with PBEsol, and then, with r²SCAN, the best at each charge that the defect held. A relaxation stops, often at its first step in the second functional, once it is predicted to gain under 4 meV more in the first or 8 meV in the second, and that gain is counted. One that runs out of steps may have up to 50 meV left. The size correction (after Kumagai and Oba) uses a static permittivity of 7 to 21 by axis. Of two sites it is on the one that is lowest at a charge of −1, by 0.51 eV in PBEsol. Its other charges were started only there, and on another site its levels may differ.", "VASP then ran HSE06 on five of the defect's structures and on the perfect cell, with the atoms held. Those are the states that were stable in r²SCAN or might become so, and the hybrid hasn't tested any other charge. The valence-band top is the perfect cell's highest level, moved by r²SCAN's step from its k-point to the true top, and the gap of 1.9 eV is HSE06's by our DFT code.", "The study in r²SCAN has these doubts. At a charge of +3, but for the move of the valence-band top to HSE06's, holes are bound hardly more deeply than in the perfect crystal, if at all, and may lie on the host. So that charge isn't counted. At a charge of +1, but for the move of the valence-band top to HSE06's, holes are bound hardly more deeply than in the perfect crystal, if at all, and may lie on the host. So that charge isn't counted. The charge 0 misses being stable by 0.12 eV. But its hole is taken to move with the valence-band top from r²SCAN to HSE06, which adds 0.53 eV, while those at +1 aren't, in much the same structure. So it may be stable, and its energy and levels aren't settled. Whether a charge more positive than 0 is stable isn't known, since that turns on an energy that this method can't give. The hybrid ran only on its structures, so a level beside a charge of +3 and +1 isn't settled here either.", "As the Fermi level rises through the gap, the defect's charge seems to go from +3 to +1, then −1. (+3/+1) isn't settled, and came out 0.58 eV above the valence-band top and 1.32 eV below the conduction-band bottom. It takes more than one electron at once, but there the charge +2 lies 0.08 eV higher, so near that a negative U isn't shown. (+1/−1) isn't settled, and came out 0.72 eV above the valence-band top and 1.18 eV below the conduction-band bottom. It takes more than one electron at once, but there the charge 0 lies 0.07 eV higher, so near that a negative U isn't shown.", "Counting from the valence-band top, the study from r²SCAN's energies, in the same gap, has (+3/+1) at 0.62 eV; (+1/−1) at 0.76 eV. Not all of that study's levels are settled.", "At a charge of −1, it has 4 O at 1.84 to 1.88 Å, where Mg had 4 O at 1.89 Å. At a charge of +1, with two unpaired electrons and 75% of the atoms' spin on four Mo, it has 4 O at 1.84 to 1.88 Å, where Mg had 4 O at 1.89 Å. At a charge of +3, it has 4 O at 1.87 Å, where Mg had 4 O at 1.89 Å.", "At a charge of +3, HSE06 leaves a force of 0.8 eV/Å, net of any in the perfect cell, on an atom, so that state might gain up to some tenths of an eV by relaxing.", "The remaining notes are on the crystal's structure and ground state.", "The crystal lies 59 meV per atom above another structure of this formula, one from our own calculations in space group P6_3mc too but with its atoms arranged differently.", "At its size, the gap in r²SCAN is typically 20 to 40% too narrow, by our tests, and can be under half the real one."]}, "run_times": {"this_property": ["Our DFT code, r²SCAN single point (26 atoms, 48 k-points): 7 s on 4 vCPUs (AMD EPYC).", "Our DFT code, HSE06 single point with band energies (26 atoms, 75 k-points, bands at 2 k-points): 2.0 min on 16 vCPUs (AMD EPYC).", "Our DFT code, r²SCAN single point with band energies (26 atoms, 75 k-points, bands at 4 k-points): 11 s on 4 vCPUs (AMD EPYC).", "Our DFT code, r²SCAN DFPT Γ-point phonons, permittivity and Born charges with their ground state (26 atoms, 108 k-points, further k-points of its own for the field's response): 1.9 min on 16 vCPUs (AMD EPYC).", "pydefect, finite-size charge corrections, 28 runs: 2 to 5 s each on 4 vCPUs (AMD EPYC), summing to 77 s.", "Its runs, timed or not, include those on the perfect crystal, and the semilocal search for the defect's structures."]}}